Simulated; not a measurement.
{"formula": "RbMn(CN)3", "space_group": "P2_1/c", "property": "Bader charges", "method": {"name": "r²SCAN, with Bader's analysis of the density", "program": "our DFT code", "known_error": "In our tests on over 100 crystals, our DFT code's and VASP's mean charges of an element differed by 0.01 e in the median, and by about 0.3 e at most, in perchlorates, where our DFT code's match a calculation with all the electrons."}, "notes": ["Sites are numbered by element in the order of the structure's list, and are given only where an element's atoms differ by 0.05 e or more.", "A Bader charge is not an oxidation state: in a salt it's usually smaller, and in an alloy it also counts how the atoms share the space.", "Our own script averages the atoms' charges, and gives any maximum of the density on a bond between two like atoms of a non-metal or metalloid to those atoms.", "The remaining notes are on the crystal's structure and ground state.", "r²SCAN can choose the wrong magnetic order, or give one to a crystal that really has none."], "caution": "The crystal's structure or ground state is in some doubt; see the notes after the results.", "values": {"mean_charges_e": {"Rb": 0.9, "Mn": 1.45, "C": 0.77, "N": -1.55}, "charges_of_unlike_sites_e": {"Mn1": 1.63, "Mn2": 1.26}, "mean_basin_volumes_Å3": {"Rb": 28.5, "Mn": 8.8, "C": 11.2, "N": 20.4}}, "structure": {"cell": {"a": 6.989, "b": 7.459, "c": 12.346, "beta": 123.81}, "sites": [["Rb", "4e", 0.2272, 0.0632, 0.7471], ["Mn", "2a", 0, 0, 0], ["Mn", "2d", 0.5, 0, 0.5], ["C", "4e", 0.2548, 0.1528, 0.4731], ["C", "4e", 0.3227, 0.7152, 0.9719], ["C", "4e", 0.3644, 0.0103, 0.3151], ["N", "4e", 0.1074, 0.2475, 0.4575], ["N", "4e", 0.2154, 0.6546, 0.4547], ["N", "4e", 0.2849, 0.0204, 0.203]], "relaxed_in": "r²SCAN", "starting_structure": "a measured one from the Crystallography Open Database"}, "ground_state": {"method": "r²SCAN", "program": "our DFT code", "energy_above_hull_meV_per_atom": 114, "magnetic_order": "ferrimagnetic"}, "notes_on_the_results": {"notes": ["The remaining notes are on the crystal's structure and ground state.", "Without a U, the gap in r²SCAN of a compound with moments on an open d shell can be several times too narrow."]}, "run_times": {"this_property": ["Our DFT code, r²SCAN single point with Bader charges (32 atoms, 72 k-points, spin-polarised): 79 s on 16 vCPUs (AMD EPYC)."]}}